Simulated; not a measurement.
{"formula": "ScFe3B4", "space_group": "Cmcm", "property": "orbital make-up of the electronic states", "method": {"name": "r²SCAN, with Löwdin's projections of the states", "program": "our DFT code", "known_error": "In our tests on 61 crystals, our DFT code and VASP agreed within 0.05 eV on a centre and 1 point on a share nine times in ten, but another choice of orbitals often changes a share by 10 to 60% of itself, and typically moves a centre by 0.1 eV, or by 0.3 for an early metal's d and 0.7 for a metal's p."}, "notes": ["Our DFT code projects the states on free atoms' orbitals, made orthogonal by Löwdin's method, and our own script averages over energy, so counts and shares are approximate.", "A shell's centre is the mean energy of the middle 80% of its filled states, over all its element's atoms, and its marks are the means around their 10% and 90% points. Its count includes its share of the bonds, so a formally empty shell has one too.", "Energies are from the Fermi level, and states are counted down to −12 eV, or −17 for Sc 3d and B 2p. A shell may have gaps between its marks, so its centre is a mean and needn't be a level. Weight in a distant band can pull a mark far out, and the centre too.", "Densities of states are of both spins, and are converged to about 5%, except beside narrow peaks and in dips. Those at the Fermi level are averaged over about 0.1 eV, so beside a steep edge they take in its tail.", "The rest of the states lies in shells that aren't named, such as most elements' outer s, or in no orbital, as between the atoms. Most metals' empty p shells aren't projected on, so their neighbours' counts and shares take in part of that weight.", "The d shell of Sc is wide enough to take in part of the neighbours' states, so its weight in the filled states and at the Fermi level can be too high.", "The remaining notes are on the crystal's structure and ground state.", "r²SCAN puts the magnetic metals Cr, Fe and Co too low in energy beside many of their compounds, so one that has been made can seem unstable, most of all where that element is among its competing phases.", "r²SCAN can give a metal moments that are too large, or that the real one lacks, and can choose the wrong order."], "structure": {"cell": {"a": 2.945, "b": 10.803, "c": 9.001}, "sites": [["Sc", "4a", 0, 0, 0], ["Fe", "4c", 0, 0.5022, 0.25], ["Fe", "8f", 0, 0.2869, 0.6077], ["B", "4c", 0, 0.1376, 0.25], ["B", "4c", 0, 0.8657, 0.25], ["B", "8f", 0, 0.3443, 0.118]], "relaxed_in": "r²SCAN", "starting_structure": "a guess, made by putting other elements into another crystal's structure, and relaxing or resizing it with learned potentials"}, "values": {"filled_shells": {"Sc 3d": {"electrons_per_atom": 1.9, "centre_eV": -2.77, "lower_mark_eV": -7.2, "upper_mark_eV": -0.8}, "Fe 3d": {"electrons_per_atom": 6.8, "centre_eV": -2.4, "lower_mark_eV": -5.1, "upper_mark_eV": -0.7}, "B 2p": {"electrons_per_atom": 2.5, "centre_eV": -4.61, "lower_mark_eV": -9.5, "upper_mark_eV": -1.5}}, "states_at_the_fermi_level_per_eV_per_atom": 0.29, "mean_states_per_eV_per_atom_in_ranges_from_the_fermi_level": {"−1.5 to 0 eV": 0.66, "−0.3 to 0 eV": 0.24, "0 to 0.3 eV": 0.26, "0 to 1.5 eV": 0.44}, "shares_at_the_fermi_level_percent": {"Fe 3d": 77, "B 2p": 14, "Sc 3d": 5, "the rest": 4}, "states_at_the_fermi_level_per_eV_per_atom_of_its_element": {"Sc 3d": 0.12, "Fe 3d": 0.59, "B 2p": 0.081}}, "ground_state": {"method": "r²SCAN", "program": "our DFT code", "energy_above_hull_meV_per_atom": 205, "magnetic_order": "antiferromagnetic"}, "notes_on_the_results": {"notes": ["Within 1.5 eV of the Fermi level the density of states, per eV and atom and averaged over about 0.1 eV, is highest (0.92) at −1.30 eV. Within 1.5 eV of the Fermi level it is lowest (0.13) at +0.35 eV."]}, "run_times": {"this_property": ["Our DFT code, r²SCAN single point with density of states (16 atoms, 576 k-points, 4,232-point k-mesh for the density of states, spin-polarised): 11 min on 16 vCPUs (Intel Xeon)."]}}